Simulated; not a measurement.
{"material": "amorphous Hf₀.₅Ti₀.₅O₁.₇₁N₀.₁₉ on GaN", "family": "amorphous insulators on GaN and silicon carbide", "design": {"channel": "GaN", "host": "Hf", "guest": "Ti", "share": 0.5, "nitrogen": 0.1}, "what": "one periodic stack of amorphous Hf₀.₅Ti₀.₅O₁.₇₁N₀.₁₉ and GaN(0001), with two interfaces", "formula": "Ga120Hf19Ti19H18N128O73", "method": "Quenched from the melt with the learned potential PET-MAD, and partly relaxed in r²SCAN with the channel's inner planes held. The barriers use this stack's line-up, HSE06 edges for the channel, and dielectric-dependent PBE0 edges for the vibrating glass. The channel is two mirrored halves, whose backs are capped with hydrogen and face each other across a gap.", "check_against_measurements": {"summary": "Barriers for holes were compared with 18 photoemission values from three groups, mostly of simple oxides on GaN. A change of insulator within one group's values was 0.63 eV off, against 1.03 eV for predicting no change, but among the metal oxides alone it was hardly better than predicting no change. Barriers for electrons failed the same check (1.6 eV off, no better than no change), and oxynitrides, the interface's own dipole and the other properties are unchecked.", "properties": {"barrier for holes": {"bar": "missed, with an error in a change of 0.63 eV, where 0.5 was allowed and predicting no change gives 1.03", "least_change_taken_as_resolved": "0.65 eV"}}, "failed": {"barrier for electrons": "an error in a change of 1.63 eV, against a bar of 0.50 and 1.60 for predicting no change"}}, "known_limit": "Against 12 measured cases on GaN and SiC, ten of this method's conduction edges were within about 0.8 eV, as often high as low. MgO's was about 3 eV too low, and that of an oxide of Al and Ti 1.5 eV too high. So a change in the barrier for electrons between insulators was no better than predicting none.", "caveats": ["By our own rule, a cell is partly crystallised if its cations' strongest Bragg peak is over half a perfect crystal's. Glassy ones have 0.15 to 0.4 of it, and some lie between.", "The hybrid's gaps of these glasses can miss those of real films by about 2 eV either way. Silica's is 9.9 eV against a measured 8.9 (Afanas'ev and Stesmans, 2000), and MgO's barriers on GaN are 2.3 eV for holes and 0.1 for electrons, against a measured 1.2 and 2.8 (Supardan and colleagues, 2019)."], "against_photoemission": "This very pair wasn't compared. In the check's HfO₂ on GaN, the barrier for holes is 0.31 eV above the median of 2 series of measurements (whose values span 1.3 eV). In the check's TiO₂ on GaN, the insulator's conduction edge over the channel's valence edge is 0.53 eV above one group's measured value, and the barrier for holes is 0.34 eV above one group's measured value. Nitrogen moves the valence edge, and this design may miss by another amount.", "quench_ps": 13.8, "partly_crystallised": false, "strongest_bragg_peak_of_the_cations": 0.395, "barriers_ev": {"electrons": 0.76, "holes": 0.393}, "r2scan_gap_at_one_k_point_ev": 2.076, "largest_force_left_ev_angstrom": 0.135, "structure_from_learned_potential": {"lattice_angstrom": [[9.567, 5.524, 0.0], [-9.567, 5.524, 0.0], [0.0, 0.0, 44.661]], "sites_fractional": [["Ga", 0.9999, 0.5013, 0.628], ["Ga", 0.1655, 0.8323, 0.6268], ["Ga", 0.0027, 0.9992, 0.6278], ["Ga", 0.1661, 0.3326, 0.6278], ["Ga", 0.3328, 0.6659, 0.6278], ["Ga", 0.333, 0.1649, 0.6301], ["Ga", 0.5005, 0.5024, 0.6281], ["Ga", 0.669, 0.8323, 0.6278], ["Ga", 0.5004, 0.0026, 0.6268], ["Ga", 0.6711, 0.3354, 0.6296], ["Ga", 0.8334, 0.6651, 0.6263], ["Ga", 0.8321, 0.1635, 0.6281], ["N", 0.1671, 0.6661, 0.6134], ["N", 0.3317, 0.0001, 0.6135], ["N", 0.1687, 0.1669, 0.6143], ["N", 0.3326, 0.4992, 0.6138], ["N", 0.5013, 0.8341, 0.6149], ["N", 0.5007, 0.3329, 0.616], ["N", 0.6665, 0.6656, 0.6129], ["N", 0.8358, 0.9991, 0.6138], ["N", 0.6686, 0.1685, 0.614], ["N", 0.8345, 0.4995, 0.613], ["N", 0.9997, 0.8333, 0.6129], ["N", 0.9991, 0.3331, 0.6143], ["Ga", 0.1665, 0.6663, 0.5699], ["Ga", 0.3328, 0.0004, 0.57], ["Ga", 0.1673, 0.1667, 0.5703], ["Ga", 0.3332, 0.4998, 0.57], ["Ga", 0.5002, 0.8333, 0.5703], ["Ga", 0.5002, 0.333, 0.5711], ["Ga", 0.6666, 0.6665, 0.5697], ["Ga", 0.8339, 1.0, 0.5701], ["Ga", 0.6675, 0.1676, 0.5702], ["Ga", 0.8335, 0.4996, 0.5698], ["Ga", 0.9999, 0.8335, 0.5696], ["Ga", 0.9999, 0.3334, 0.5703], ["N", 0.0, 0.5, 0.5558], ["N", 0.1667, 0.8333, 0.5558], ["N", 0.0, 0.0, 0.5558], ["N", 0.1667, 0.3333, 0.5558], ["N", 0.3333, 0.6667, 0.5558], ["N", 0.3333, 0.1667, 0.5558], ["N", 0.5, 0.5, 0.5558], ["N", 0.6667, 0.8333, 0.5558], ["N", 0.5, 0.0, 0.5558], ["N", 0.6667, 0.3333, 0.5558], ["N", 0.8333, 0.6667, 0.5558], ["N", 0.8333, 0.1667, 0.5558], ["Ga", 0.0, 0.5, 0.5119], ["Ga", 0.1667, 0.8333, 0.5119], ["Ga", 0.0, 0.0, 0.5119], ["Ga", 0.1667, 0.3333, 0.5119], ["Ga", 0.3333, 0.6667, 0.5119], ["Ga", 0.3333, 0.1667, 0.5119], ["Ga", 0.5, 0.5, 0.5119], ["Ga", 0.6667, 0.8333, 0.5119], ["Ga", 0.5, 0.0, 0.5119], ["Ga", 0.6667, 0.3333, 0.5119], ["Ga", 0.8333, 0.6667, 0.5119], ["Ga", 0.8333, 0.1667, 0.5119], ["N", 0.1667, 0.6667, 0.4976], ["N", 0.3333, 1.0, 0.4976], ["N", 0.1667, 0.1667, 0.4976], ["N", 0.3333, 0.5, 0.4976], ["N", 0.5, 0.8333, 0.4976], ["N", 0.5, 0.3333, 0.4976], ["N", 0.6667, 0.6667, 0.4976], ["N", 0.8333, 1.0, 0.4976], ["N", 0.6667, 0.1667, 0.4976], ["N", 0.8333, 0.5, 0.4976], ["N", 0.0, 0.8333, 0.4976], ["N", 1.0, 0.3333, 0.4976], ["Ga", 0.1667, 0.6667, 0.4538], ["Ga", 0.3333, 1.0, 0.4538], ["Ga", 0.1667, 0.1667, 0.4538], ["Ga", 0.3333, 0.5, 0.4538], ["Ga", 0.5, 0.8333, 0.4538], ["Ga", 0.5, 0.3333, 0.4538], ["Ga", 0.6667, 0.6667, 0.4538], ["Ga", 0.8333, 1.0, 0.4538], ["Ga", 0.6667, 0.1667, 0.4538], ["Ga", 0.8333, 0.5, 0.4538], ["Ga", 0.0, 0.8333, 0.4538], ["Ga", 1.0, 0.3333, 0.4538], ["N", 0.0, 0.5, 0.4394], ["N", 0.1667, 0.8333, 0.4394], ["N", 0.0, 0.0, 0.4394], ["N", 0.1667, 0.3333, 0.4394], ["N", 0.3333, 0.6667, 0.4394], ["N", 0.3333, 0.1667, 0.4394], ["N", 0.5, 0.5, 0.4394], ["N", 0.6667, 0.8333, 0.4394], ["N", 0.5, 0.0, 0.4394], ["N", 0.6667, 0.3333, 0.4394], ["N", 0.8333, 0.6667, 0.4394], ["N", 0.8333, 0.1667, 0.4394], ["Ga", 0.0, 0.5, 0.3956], ["Ga", 0.1667, 0.8333, 0.3956], ["Ga", 0.0, 0.0, 0.3956], ["Ga", 0.1667, 0.3333, 0.3956], ["Ga", 0.3333, 0.6667, 0.3956], ["Ga", 0.3333, 0.1667, 0.3956], ["Ga", 0.5, 0.5, 0.3956], ["Ga", 0.6667, 0.8333, 0.3956], ["Ga", 0.5, 0.0, 0.3956], ["Ga", 0.6667, 0.3333, 0.3956], ["Ga", 0.8333, 0.6667, 0.3956], ["Ga", 0.8333, 0.1667, 0.3956], ["N", 0.1667, 0.6667, 0.3813], ["N", 0.3333, 1.0, 0.3813], ["N", 0.1667, 0.1667, 0.3813], ["N", 0.3333, 0.5, 0.3813], ["N", 0.5, 0.8333, 0.3813], ["N", 0.5, 0.3333, 0.3813], ["N", 0.6667, 0.6667, 0.3813], ["N", 0.8333, 1.0, 0.3813], ["N", 0.6667, 0.1667, 0.3813], ["N", 0.8333, 0.5, 0.3813], ["N", 0.0, 0.8333, 0.3813], ["N", 1.0, 0.3333, 0.3813], ["H", 0.3333, 1.0, 0.3585], ["H", 0.1667, 0.1667, 0.3585], ["H", 0.3333, 0.5, 0.3585], ["H", 0.5, 0.8333, 0.3585], ["H", 0.6667, 0.6667, 0.3585], ["H", 0.6667, 0.1667, 0.3585], ["H", 0.8333, 0.5, 0.3585], ["H", 0.0, 0.8333, 0.3585], ["H", 1.0, 0.3333, 0.3585], ["Ga", 0.9945, 0.4983, 0.9989], ["Ga", 0.1623, 0.831, 0.0005], ["Ga", 0.9972, 0.9975, 0.9995], ["Ga", 0.1651, 0.329, 0.0012], ["Ga", 0.3287, 0.6648, 0.0015], ["Ga", 0.3297, 0.1599, 0.9989], ["Ga", 0.497, 0.5007, 0.0009], ["Ga", 0.6664, 0.8358, 0.0006], ["Ga", 0.5025, 0.0028, 0.9971], ["Ga", 0.662, 0.3313, 0.0008], ["Ga", 0.8307, 0.6643, 0.0006], ["Ga", 0.8297, 0.1652, 0.9986], ["N", 0.1609, 0.6638, 0.0147], ["N", 0.3331, 0.9955, 0.0136], ["N", 0.1642, 0.1624, 0.0143], ["N", 0.3297, 0.4978, 0.0151], ["N", 0.4972, 0.8341, 0.0134], ["N", 0.4934, 0.331, 0.0137], ["N", 0.6651, 0.666, 0.0146], ["N", 0.8343, 0.0022, 0.0142], ["N", 0.6647, 0.1658, 0.0143], ["N", 0.8302, 0.4987, 0.0148], ["N", 0.9959, 0.8313, 0.0145], ["N", 0.9983, 0.3325, 0.0127], ["Ga", 0.1655, 0.6662, 0.0581], ["Ga", 0.3341, 0.9995, 0.0575], ["Ga", 0.1666, 0.1657, 0.058], ["Ga", 0.333, 0.4997, 0.0586], ["Ga", 0.4998, 0.8343, 0.0576], ["Ga", 0.4989, 0.3328, 0.0578], ["Ga", 0.6668, 0.6667, 0.0582], ["Ga", 0.8341, 0.0008, 0.0579], ["Ga", 0.6663, 0.166, 0.0578], ["Ga", 0.8334, 0.5, 0.0582], ["Ga", 0.9996, 0.8332, 0.0581], ["Ga", 0.9994, 0.3333, 0.0574], ["N", 0.0, 0.5, 0.0725], ["N", 0.1667, 0.8333, 0.0725], ["N", 0.0, 0.0, 0.0725], ["N", 0.1667, 0.3333, 0.0725], ["N", 0.3333, 0.6667, 0.0725], ["N", 0.3333, 0.1667, 0.0725], ["N", 0.5, 0.5, 0.0725], ["N", 0.6667, 0.8333, 0.0725], ["N", 0.5, 0.0, 0.0725], ["N", 0.6667, 0.3333, 0.0725], ["N", 0.8333, 0.6667, 0.0725], ["N", 0.8333, 0.1667, 0.0725], ["Ga", 0.0, 0.5, 0.1163], ["Ga", 0.1667, 0.8333, 0.1163], ["Ga", 0.0, 0.0, 0.1163], ["Ga", 0.1667, 0.3333, 0.1163], ["Ga", 0.3333, 0.6667, 0.1163], ["Ga", 0.3333, 0.1667, 0.1163], ["Ga", 0.5, 0.5, 0.1163], ["Ga", 0.6667, 0.8333, 0.1163], ["Ga", 0.5, 0.0, 0.1163], ["Ga", 0.6667, 0.3333, 0.1163], ["Ga", 0.8333, 0.6667, 0.1163], ["Ga", 0.8333, 0.1667, 0.1163], ["N", 0.1667, 0.6667, 0.1306], ["N", 0.3333, 1.0, 0.1306], ["N", 0.1667, 0.1667, 0.1306], ["N", 0.3333, 0.5, 0.1306], ["N", 0.5, 0.8333, 0.1306], ["N", 0.5, 0.3333, 0.1306], ["N", 0.6667, 0.6667, 0.1306], ["N", 0.8333, 1.0, 0.1306], ["N", 0.6667, 0.1667, 0.1306], ["N", 0.8333, 0.5, 0.1306], ["N", 0.0, 0.8333, 0.1306], ["N", 1.0, 0.3333, 0.1306], ["Ga", 0.1667, 0.6667, 0.1745], ["Ga", 0.3333, 1.0, 0.1745], ["Ga", 0.1667, 0.1667, 0.1745], ["Ga", 0.3333, 0.5, 0.1745], ["Ga", 0.5, 0.8333, 0.1745], ["Ga", 0.5, 0.3333, 0.1745], ["Ga", 0.6667, 0.6667, 0.1745], ["Ga", 0.8333, 1.0, 0.1745], ["Ga", 0.6667, 0.1667, 0.1745], ["Ga", 0.8333, 0.5, 0.1745], ["Ga", 0.0, 0.8333, 0.1745], ["Ga", 1.0, 0.3333, 0.1745], ["N", 0.0, 0.5, 0.1888], ["N", 0.1667, 0.8333, 0.1888], ["N", 0.0, 0.0, 0.1888], ["N", 0.1667, 0.3333, 0.1888], ["N", 0.3333, 0.6667, 0.1888], ["N", 0.3333, 0.1667, 0.1888], ["N", 0.5, 0.5, 0.1888], ["N", 0.6667, 0.8333, 0.1888], ["N", 0.5, 0.0, 0.1888], ["N", 0.6667, 0.3333, 0.1888], ["N", 0.8333, 0.6667, 0.1888], ["N", 0.8333, 0.1667, 0.1888], ["Ga", 0.0, 0.5, 0.2326], ["Ga", 0.1667, 0.8333, 0.2326], ["Ga", 0.0, 0.0, 0.2326], ["Ga", 0.1667, 0.3333, 0.2326], ["Ga", 0.3333, 0.6667, 0.2326], ["Ga", 0.3333, 0.1667, 0.2326], ["Ga", 0.5, 0.5, 0.2326], ["Ga", 0.6667, 0.8333, 0.2326], ["Ga", 0.5, 0.0, 0.2326], ["Ga", 0.6667, 0.3333, 0.2326], ["Ga", 0.8333, 0.6667, 0.2326], ["Ga", 0.8333, 0.1667, 0.2326], ["N", 0.1667, 0.6667, 0.2469], ["N", 0.3333, 1.0, 0.2469], ["N", 0.1667, 0.1667, 0.2469], ["N", 0.3333, 0.5, 0.2469], ["N", 0.5, 0.8333, 0.2469], ["N", 0.5, 0.3333, 0.2469], ["N", 0.6667, 0.6667, 0.2469], ["N", 0.8333, 1.0, 0.2469], ["N", 0.6667, 0.1667, 0.2469], ["N", 0.8333, 0.5, 0.2469], ["N", 0.0, 0.8333, 0.2469], ["N", 1.0, 0.3333, 0.2469], ["H", 0.3333, 1.0, 0.2698], ["H", 0.1667, 0.1667, 0.2698], ["H", 0.3333, 0.5, 0.2698], ["H", 0.5, 0.8333, 0.2698], ["H", 0.6667, 0.6667, 0.2698], ["H", 0.6667, 0.1667, 0.2698], ["H", 0.8333, 0.5, 0.2698], ["H", 0.0, 0.8333, 0.2698], ["H", 1.0, 0.3333, 0.2698], ["N", 0.8787, 0.3863, 0.7248], ["O", 0.5278, 0.1116, 0.7271], ["O", 0.4919, 0.5368, 0.9594], ["O", 0.94, 0.5542, 0.7935], ["O", 0.7397, 0.1935, 0.7729], ["O", 0.3741, 0.1827, 0.9037], ["O", 0.2867, 0.8232, 0.9095], ["O", 0.314, 0.1267, 0.9584], ["O", 0.5369, 0.0538, 0.8986], ["Ti", 0.6919, 0.6808, 0.8715], ["Hf", 0.7999, 0.4731, 0.9326], ["O", 0.5956, 0.2993, 0.8705], ["O", 0.1722, 0.9464, 0.7989], ["O", 0.1942, 0.3216, 0.9592], ["O", 0.4233, 0.9181, 0.7709], ["Hf", 0.6656, 0.6935, 0.936], ["O", 0.7317, 0.6641, 0.7844], ["Hf", 0.5864, 0.9637, 0.8626], ["Ti", 0.8276, 0.4885, 0.6963], ["O", 0.5401, 0.6131, 0.723], ["N", 0.9865, 0.147, 0.7141], ["O", 0.7068, 0.3616, 0.6703], ["Hf", 0.0669, 0.0391, 0.8129], ["Ti", 0.5139, 0.2299, 0.8318], ["Hf", 0.1832, 0.6829, 0.6989], ["O", 0.0137, 0.9871, 0.9577], ["N", 0.8033, 0.6232, 0.847], ["O", 0.9814, 0.132, 0.8395], ["O", 0.505, 0.5419, 0.6689], ["Ti", 0.6997, 0.1197, 0.9263], ["O", 0.3702, 0.2659, 0.8454], ["Hf", 0.6832, 0.812, 0.8042], ["O", 0.4671, 0.2987, 0.7475], ["O", 0.5499, 0.4251, 0.8043], ["Ti", 0.2859, 0.2457, 0.7522], ["O", 0.987, 0.3507, 0.7958], ["O", 0.1399, 0.8119, 0.9588], ["O", 0.7397, 0.0139, 0.899], ["Ti", 0.4, 0.0617, 0.695], ["N", 0.7132, 0.3356, 0.8225], ["O", 0.4187, 0.7778, 0.8579], ["O", 0.3623, 0.6984, 0.7297], ["Hf", 0.3539, 0.5304, 0.7001], ["O", 0.1446, 0.8144, 0.6681], ["O", 0.2234, 0.5459, 0.9081], ["Ti", 0.982, 0.8054, 0.6898], ["O", 0.1448, 0.9605, 0.9114], ["O", 0.6654, 0.3484, 0.9604], ["O", 0.8811, 0.9873, 0.7927], ["Hf", 0.3696, 0.0133, 0.9252], ["O", 0.6478, 0.5054, 0.9077], ["Hf", 0.3113, 0.8968, 0.8097], ["O", 0.6787, 0.8411, 0.9602], ["O", 0.497, 0.5216, 0.8583], ["Ti", 0.4875, 0.9001, 0.7363], ["O", 0.8251, 0.6654, 0.9574], ["Ti", 0.3954, 0.6564, 0.7742], ["Ti", 0.1433, 0.1608, 0.6959], ["Hf", 0.9017, 0.9959, 0.8782], ["O", 0.8402, 0.1501, 0.6694], ["O", 0.3769, 0.4724, 0.7689], ["O", 0.5685, 0.8027, 0.7655], ["O", 0.2159, 0.2272, 0.7929], ["Ti", 0.6819, 0.6724, 0.6921], ["O", 0.2354, 0.4797, 0.8387], ["Ti", 0.782, 0.3388, 0.8623], ["O", 0.6926, 0.8314, 0.669], ["O", 0.2564, 0.6765, 0.7937], ["O", 0.9879, 0.6572, 0.9088], ["N", 0.7121, 0.8355, 0.8514], ["Hf", 0.3723, 0.419, 0.8179], ["O", 0.5195, 0.0286, 0.9553], ["Hf", 0.3653, 0.5952, 0.8751], ["O", 0.4807, 0.6435, 0.8097], ["Ti", 0.7627, 0.522, 0.8106], ["O", 0.1562, 0.4916, 0.7136], ["O", 0.6463, 0.976, 0.8152], ["O", 0.0088, 0.684, 0.7144], ["O", 0.9994, 0.5009, 0.6703], ["O", 0.9775, 0.5097, 0.9573], ["Hf", 0.5952, 0.5137, 0.7562], ["O", 0.8399, 0.8319, 0.7112], ["Hf", 0.9974, 0.7339, 0.8659], ["O", 0.2914, 0.632, 0.9609], ["Hf", 0.1584, 0.6602, 0.9326], ["N", 0.8435, 0.8001, 0.9022], ["O", 0.9628, 0.4917, 0.8573], ["Hf", 0.8385, 0.1473, 0.8114], ["N", 0.835, 0.6636, 0.669], ["Ti", 0.3172, 0.4847, 0.9396], ["O", 0.4925, 0.0354, 0.667], ["O", 0.71, 0.5365, 0.7176], ["Hf", 0.9845, 0.3215, 0.6965], ["Hf", 0.2037, 0.1769, 0.9269], ["O", 0.7757, 0.1739, 0.8531], ["O", 0.2035, 0.0884, 0.7287], ["Ti", 0.4715, 0.361, 0.8872], ["Ti", 0.5747, 0.2044, 0.7638], ["O", 0.6698, 0.971, 0.719], ["O", 0.3148, 0.6538, 0.6694], ["N", 0.3341, 0.3882, 0.9076], ["O", 0.0239, 0.9946, 0.6701], ["O", 0.0238, 0.9238, 0.8516], ["O", 0.2807, 0.336, 0.7176], ["O", 0.7078, 0.4052, 0.7657], ["O", 0.3237, 0.8838, 0.7118], ["O", 0.5412, 0.6856, 0.9025], ["O", 0.8105, 0.1581, 0.9578], ["Ti", 0.0008, 0.8448, 0.9345], ["Ti", 0.813, 0.9922, 0.6978], ["O", 0.7856, 0.3092, 0.908], ["O", 0.4479, 0.1396, 0.7926], ["O", 0.1616, 0.325, 0.6697], ["O", 0.1481, 0.7428, 0.8381], ["Ti", 0.8711, 0.3879, 0.7669], ["Hf", 0.0918, 0.5384, 0.8213], ["O", 0.4523, 0.0331, 0.8408], ["O", 0.3195, 0.1507, 0.6724], ["O", 0.0413, 0.1404, 0.903]]}, "structure_after_r2scan": {"lattice_angstrom": [[9.567, 5.524, 0.0], [-9.567, 5.524, 0.0], [0.0, 0.0, 44.661]], "sites_fractional": [["Ga", 0.0004, 0.502, 0.6283], ["Ga", 0.1666, 0.8335, 0.6273], ["Ga", 0.0032, 0.0005, 0.6283], ["Ga", 0.1674, 0.3339, 0.6282], ["Ga", 0.3335, 0.6672, 0.6282], ["Ga", 0.3337, 0.1659, 0.6303], ["Ga", 0.5015, 0.5041, 0.6287], ["Ga", 0.6701, 0.8333, 0.6281], ["Ga", 0.5012, 0.0029, 0.6264], ["Ga", 0.6719, 0.3363, 0.6298], ["Ga", 0.834, 0.6661, 0.6269], ["Ga", 0.8332, 0.1647, 0.6282], ["N", 0.1677, 0.6672, 0.6137], ["N", 0.3324, 0.0011, 0.6136], ["N", 0.1693, 0.168, 0.6145], ["N", 0.3336, 0.5006, 0.614], ["N", 0.5022, 0.8343, 0.6147], ["N", 0.5015, 0.3344, 0.6162], ["N", 0.6675, 0.6667, 0.6131], ["N", 0.8365, 0.0002, 0.6138], ["N", 0.6697, 0.1696, 0.6139], ["N", 0.8353, 0.5007, 0.6132], ["N", 0.0007, 0.8346, 0.6133], ["N", 0.0004, 0.3342, 0.6144], ["Ga", 0.1666, 0.6665, 0.5701], ["Ga", 0.3327, 0.0005, 0.5701], ["Ga", 0.1673, 0.1668, 0.5705], ["Ga", 0.3333, 0.4999, 0.5703], ["Ga", 0.5004, 0.8332, 0.5704], ["Ga", 0.5003, 0.3333, 0.5713], ["Ga", 0.6667, 0.6666, 0.5699], ["Ga", 0.834, 0.0001, 0.5702], ["Ga", 0.6677, 0.1679, 0.5702], ["Ga", 0.8336, 0.4999, 0.57], ["Ga", 1.0, 0.8336, 0.5699], ["Ga", 0.0001, 0.3336, 0.5705], ["N", 0.0, 0.5, 0.5558], ["N", 0.1667, 0.8333, 0.5558], ["N", 0.0, 0.0, 0.5558], ["N", 0.1667, 0.3333, 0.5558], ["N", 0.3333, 0.6667, 0.5558], ["N", 0.3333, 0.1667, 0.5558], ["N", 0.5, 0.5, 0.5558], ["N", 0.6667, 0.8333, 0.5558], ["N", 0.5, 0.0, 0.5558], ["N", 0.6667, 0.3333, 0.5558], ["N", 0.8333, 0.6667, 0.5558], ["N", 0.8333, 0.1667, 0.5558], ["Ga", 0.0, 0.5, 0.5119], ["Ga", 0.1667, 0.8333, 0.5119], ["Ga", 0.0, 0.0, 0.5119], ["Ga", 0.1667, 0.3333, 0.5119], ["Ga", 0.3333, 0.6667, 0.5119], ["Ga", 0.3333, 0.1667, 0.5119], ["Ga", 0.5, 0.5, 0.5119], ["Ga", 0.6667, 0.8333, 0.5119], ["Ga", 0.5, 0.0, 0.5119], ["Ga", 0.6667, 0.3333, 0.5119], ["Ga", 0.8333, 0.6667, 0.5119], ["Ga", 0.8333, 0.1667, 0.5119], ["N", 0.1667, 0.6667, 0.4976], ["N", 0.3333, 1.0, 0.4976], ["N", 0.1667, 0.1667, 0.4976], ["N", 0.3333, 0.5, 0.4976], ["N", 0.5, 0.8333, 0.4976], ["N", 0.5, 0.3333, 0.4976], ["N", 0.6667, 0.6667, 0.4976], ["N", 0.8333, 1.0, 0.4976], ["N", 0.6667, 0.1667, 0.4976], ["N", 0.8333, 0.5, 0.4976], ["N", 0.0, 0.8333, 0.4976], ["N", 1.0, 0.3333, 0.4976], ["Ga", 0.1667, 0.6667, 0.4538], ["Ga", 0.3333, 1.0, 0.4538], ["Ga", 0.1667, 0.1667, 0.4538], ["Ga", 0.3333, 0.5, 0.4538], ["Ga", 0.5, 0.8333, 0.4538], ["Ga", 0.5, 0.3333, 0.4538], ["Ga", 0.6667, 0.6667, 0.4538], ["Ga", 0.8333, 1.0, 0.4538], ["Ga", 0.6667, 0.1667, 0.4538], ["Ga", 0.8333, 0.5, 0.4538], ["Ga", 0.0, 0.8333, 0.4538], ["Ga", 1.0, 0.3333, 0.4538], ["N", 0.0, 0.5, 0.4394], ["N", 0.1667, 0.8333, 0.4394], ["N", 0.0, 0.0, 0.4394], ["N", 0.1667, 0.3333, 0.4394], ["N", 0.3333, 0.6667, 0.4394], ["N", 0.3333, 0.1667, 0.4394], ["N", 0.5, 0.5, 0.4394], ["N", 0.6667, 0.8333, 0.4394], ["N", 0.5, 0.0, 0.4394], ["N", 0.6667, 0.3333, 0.4394], ["N", 0.8333, 0.6667, 0.4394], ["N", 0.8333, 0.1667, 0.4394], ["Ga", 0.0, 0.5, 0.3956], ["Ga", 0.1667, 0.8333, 0.3956], ["Ga", 0.0, 0.0, 0.3956], ["Ga", 0.1667, 0.3333, 0.3956], ["Ga", 0.3333, 0.6667, 0.3956], ["Ga", 0.3333, 0.1667, 0.3956], ["Ga", 0.5, 0.5, 0.3956], ["Ga", 0.6667, 0.8333, 0.3956], ["Ga", 0.5, 0.0, 0.3956], ["Ga", 0.6667, 0.3333, 0.3956], ["Ga", 0.8333, 0.6667, 0.3956], ["Ga", 0.8333, 0.1667, 0.3956], ["N", 0.1667, 0.6667, 0.3813], ["N", 0.3333, 1.0, 0.3813], ["N", 0.1667, 0.1667, 0.3813], ["N", 0.3333, 0.5, 0.3813], ["N", 0.5, 0.8333, 0.3813], ["N", 0.5, 0.3333, 0.3813], ["N", 0.6667, 0.6667, 0.3813], ["N", 0.8333, 1.0, 0.3813], ["N", 0.6667, 0.1667, 0.3813], ["N", 0.8333, 0.5, 0.3813], ["N", 0.0, 0.8333, 0.3813], ["N", 1.0, 0.3333, 0.3813], ["H", 0.3333, 1.0, 0.3585], ["H", 0.1667, 0.1667, 0.3585], ["H", 0.3333, 0.5, 0.3585], ["H", 0.5, 0.8333, 0.3585], ["H", 0.6667, 0.6667, 0.3585], ["H", 0.6667, 0.1667, 0.3585], ["H", 0.8333, 0.5, 0.3585], ["H", 0.0, 0.8333, 0.3585], ["H", 1.0, 0.3333, 0.3585], ["Ga", 0.9963, 0.4993, 0.9989], ["Ga", 0.1637, 0.8315, 0.0005], ["Ga", 0.9988, 0.9983, 0.9996], ["Ga", 0.1672, 0.3301, 0.0011], ["Ga", 0.3299, 0.6651, 0.0017], ["Ga", 0.3309, 0.1604, 0.999], ["Ga", 0.4988, 0.502, 0.001], ["Ga", 0.6678, 0.8366, 0.0006], ["Ga", 0.5034, 0.0034, 0.9974], ["Ga", 0.6639, 0.3321, 0.0006], ["Ga", 0.8323, 0.6653, 0.0005], ["Ga", 0.8305, 0.1659, 0.9985], ["N", 0.1622, 0.6644, 0.0148], ["N", 0.3341, 0.9962, 0.0138], ["N", 0.1658, 0.1633, 0.0143], ["N", 0.3314, 0.4985, 0.0153], ["N", 0.4986, 0.8345, 0.0134], ["N", 0.4952, 0.3319, 0.0136], ["N", 0.6669, 0.6671, 0.0147], ["N", 0.8357, 0.0032, 0.0142], ["N", 0.666, 0.1666, 0.0144], ["N", 0.8319, 0.4996, 0.0147], ["N", 0.9975, 0.8321, 0.0145], ["N", 0.9999, 0.3332, 0.0127], ["Ga", 0.1655, 0.6662, 0.0581], ["Ga", 0.3341, 0.9994, 0.0575], ["Ga", 0.1667, 0.1658, 0.0579], ["Ga", 0.3331, 0.4997, 0.0586], ["Ga", 0.4999, 0.8344, 0.0576], ["Ga", 0.499, 0.3329, 0.0577], ["Ga", 0.6671, 0.6668, 0.0582], ["Ga", 0.8343, 0.0011, 0.0578], ["Ga", 0.6664, 0.1662, 0.0577], ["Ga", 0.8335, 0.5002, 0.0581], ["Ga", 0.9996, 0.8332, 0.0581], ["Ga", 0.9996, 0.3333, 0.0573], ["N", 0.0, 0.5, 0.0725], ["N", 0.1667, 0.8333, 0.0725], ["N", 0.0, 0.0, 0.0725], ["N", 0.1667, 0.3333, 0.0725], ["N", 0.3333, 0.6667, 0.0725], ["N", 0.3333, 0.1667, 0.0725], ["N", 0.5, 0.5, 0.0725], ["N", 0.6667, 0.8333, 0.0725], ["N", 0.5, 0.0, 0.0725], ["N", 0.6667, 0.3333, 0.0725], ["N", 0.8333, 0.6667, 0.0725], ["N", 0.8333, 0.1667, 0.0725], ["Ga", 0.0, 0.5, 0.1163], ["Ga", 0.1667, 0.8333, 0.1163], ["Ga", 0.0, 0.0, 0.1163], ["Ga", 0.1667, 0.3333, 0.1163], ["Ga", 0.3333, 0.6667, 0.1163], ["Ga", 0.3333, 0.1667, 0.1163], ["Ga", 0.5, 0.5, 0.1163], ["Ga", 0.6667, 0.8333, 0.1163], ["Ga", 0.5, 0.0, 0.1163], ["Ga", 0.6667, 0.3333, 0.1163], ["Ga", 0.8333, 0.6667, 0.1163], ["Ga", 0.8333, 0.1667, 0.1163], ["N", 0.1667, 0.6667, 0.1306], ["N", 0.3333, 1.0, 0.1306], ["N", 0.1667, 0.1667, 0.1306], ["N", 0.3333, 0.5, 0.1306], ["N", 0.5, 0.8333, 0.1306], ["N", 0.5, 0.3333, 0.1306], ["N", 0.6667, 0.6667, 0.1306], ["N", 0.8333, 1.0, 0.1306], ["N", 0.6667, 0.1667, 0.1306], ["N", 0.8333, 0.5, 0.1306], ["N", 0.0, 0.8333, 0.1306], ["N", 1.0, 0.3333, 0.1306], ["Ga", 0.1667, 0.6667, 0.1745], ["Ga", 0.3333, 1.0, 0.1745], ["Ga", 0.1667, 0.1667, 0.1745], ["Ga", 0.3333, 0.5, 0.1745], ["Ga", 0.5, 0.8333, 0.1745], ["Ga", 0.5, 0.3333, 0.1745], ["Ga", 0.6667, 0.6667, 0.1745], ["Ga", 0.8333, 1.0, 0.1745], ["Ga", 0.6667, 0.1667, 0.1745], ["Ga", 0.8333, 0.5, 0.1745], ["Ga", 0.0, 0.8333, 0.1745], ["Ga", 1.0, 0.3333, 0.1745], ["N", 0.0, 0.5, 0.1888], ["N", 0.1667, 0.8333, 0.1888], ["N", 0.0, 0.0, 0.1888], ["N", 0.1667, 0.3333, 0.1888], ["N", 0.3333, 0.6667, 0.1888], ["N", 0.3333, 0.1667, 0.1888], ["N", 0.5, 0.5, 0.1888], ["N", 0.6667, 0.8333, 0.1888], ["N", 0.5, 0.0, 0.1888], ["N", 0.6667, 0.3333, 0.1888], ["N", 0.8333, 0.6667, 0.1888], ["N", 0.8333, 0.1667, 0.1888], ["Ga", 0.0, 0.5, 0.2326], ["Ga", 0.1667, 0.8333, 0.2326], ["Ga", 0.0, 0.0, 0.2326], ["Ga", 0.1667, 0.3333, 0.2326], ["Ga", 0.3333, 0.6667, 0.2326], ["Ga", 0.3333, 0.1667, 0.2326], ["Ga", 0.5, 0.5, 0.2326], ["Ga", 0.6667, 0.8333, 0.2326], ["Ga", 0.5, 0.0, 0.2326], ["Ga", 0.6667, 0.3333, 0.2326], ["Ga", 0.8333, 0.6667, 0.2326], ["Ga", 0.8333, 0.1667, 0.2326], ["N", 0.1667, 0.6667, 0.2469], ["N", 0.3333, 1.0, 0.2469], ["N", 0.1667, 0.1667, 0.2469], ["N", 0.3333, 0.5, 0.2469], ["N", 0.5, 0.8333, 0.2469], ["N", 0.5, 0.3333, 0.2469], ["N", 0.6667, 0.6667, 0.2469], ["N", 0.8333, 1.0, 0.2469], ["N", 0.6667, 0.1667, 0.2469], ["N", 0.8333, 0.5, 0.2469], ["N", 0.0, 0.8333, 0.2469], ["N", 1.0, 0.3333, 0.2469], ["H", 0.3333, 1.0, 0.2698], ["H", 0.1667, 0.1667, 0.2698], ["H", 0.3333, 0.5, 0.2698], ["H", 0.5, 0.8333, 0.2698], ["H", 0.6667, 0.6667, 0.2698], ["H", 0.6667, 0.1667, 0.2698], ["H", 0.8333, 0.5, 0.2698], ["H", 0.0, 0.8333, 0.2698], ["H", 1.0, 0.3333, 0.2698], ["N", 0.8808, 0.3897, 0.7248], ["O", 0.5405, 0.1248, 0.7242], ["O", 0.4962, 0.5403, 0.9598], ["O", 0.9464, 0.561, 0.7923], ["O", 0.7421, 0.1941, 0.7735], ["O", 0.3802, 0.1869, 0.9039], ["O", 0.2918, 0.8254, 0.91], ["O", 0.3153, 0.1263, 0.9587], ["O", 0.5441, 0.0596, 0.899], ["Ti", 0.6997, 0.6844, 0.8711], ["Hf", 0.8038, 0.4758, 0.9324], ["O", 0.6063, 0.3085, 0.8705], ["O", 0.1792, 0.9523, 0.7981], ["O", 0.2004, 0.3246, 0.9593], ["O", 0.4558, 0.9644, 0.7695], ["Hf", 0.6691, 0.6956, 0.9357], ["O", 0.7338, 0.6666, 0.7838], ["Hf", 0.5938, 0.9717, 0.8623], ["Ti", 0.8277, 0.4894, 0.696], ["O", 0.5432, 0.6153, 0.7237], ["N", 0.9902, 0.1518, 0.7144], ["O", 0.7059, 0.3614, 0.6703], ["Hf", 0.0729, 0.0427, 0.813], ["Ti", 0.524, 0.2424, 0.832], ["Hf", 0.1897, 0.6905, 0.6997], ["O", 0.0169, 0.9873, 0.9581], ["N", 0.8153, 0.6305, 0.8469], ["O", 0.9879, 0.136, 0.8396], ["O", 0.5076, 0.5456, 0.6694], ["Ti", 0.7067, 0.1252, 0.9254], ["O", 0.3761, 0.2721, 0.8463], ["Hf", 0.6911, 0.8188, 0.8038], ["O", 0.4659, 0.2952, 0.7481], ["O", 0.5576, 0.4309, 0.8054], ["Ti", 0.2875, 0.249, 0.753], ["O", 0.992, 0.3582, 0.7959], ["O", 0.1423, 0.8113, 0.9591], ["O", 0.7475, 0.0204, 0.8982], ["Ti", 0.4078, 0.0653, 0.6941], ["N", 0.724, 0.3461, 0.8225], ["O", 0.4288, 0.7858, 0.8585], ["O", 0.3683, 0.7048, 0.7298], ["Hf", 0.3564, 0.5343, 0.7004], ["O", 0.1481, 0.8186, 0.6686], ["O", 0.23, 0.5498, 0.908], ["Ti", 0.9836, 0.8064, 0.6904], ["O", 0.151, 0.9625, 0.9116], ["O", 0.671, 0.3506, 0.9603], ["O", 0.8891, 0.9924, 0.7924], ["Hf", 0.3752, 0.0163, 0.9252], ["O", 0.6522, 0.5088, 0.9084], ["Hf", 0.3261, 0.9139, 0.8083], ["O", 0.683, 0.8421, 0.9604], ["O", 0.5024, 0.5279, 0.8585], ["Ti", 0.4992, 0.9065, 0.7355], ["O", 0.8282, 0.6668, 0.9575], ["Ti", 0.4026, 0.6583, 0.7741], ["Ti", 0.149, 0.1652, 0.6965], ["Hf", 0.91, 0.001, 0.8779], ["O", 0.8454, 0.1542, 0.6693], ["O", 0.3816, 0.4726, 0.7695], ["O", 0.5694, 0.8132, 0.7659], ["O", 0.2209, 0.2324, 0.7939], ["Ti", 0.6836, 0.6752, 0.693], ["O", 0.2443, 0.4923, 0.8374], ["Ti", 0.794, 0.3484, 0.8618], ["O", 0.6967, 0.8334, 0.669], ["O", 0.2733, 0.6972, 0.7921], ["O", 0.9924, 0.6585, 0.9087], ["N", 0.7216, 0.8385, 0.8509], ["Hf", 0.3789, 0.4241, 0.8183], ["O", 0.5198, 0.0281, 0.9558], ["Hf", 0.3724, 0.6027, 0.8752], ["O", 0.49, 0.6496, 0.8092], ["Ti", 0.7729, 0.5322, 0.8104], ["O", 0.1601, 0.4975, 0.7138], ["O", 0.6556, 0.9813, 0.8157], ["O", 0.0121, 0.6875, 0.7147], ["O", 0.9993, 0.5013, 0.6703], ["O", 0.9803, 0.5113, 0.9574], ["Hf", 0.598, 0.51, 0.7565], ["O", 0.8429, 0.8338, 0.7115], ["Hf", 0.0103, 0.7408, 0.8659], ["O", 0.2923, 0.6321, 0.9613], ["Hf", 0.1614, 0.661, 0.9325], ["N", 0.8495, 0.8029, 0.902], ["O", 0.9759, 0.5036, 0.8561], ["Hf", 0.8477, 0.1545, 0.8112], ["N", 0.8373, 0.6647, 0.6695], ["Ti", 0.3224, 0.4883, 0.9395], ["O", 0.4951, 0.0297, 0.6666], ["O", 0.7128, 0.5388, 0.7177], ["Hf", 0.9884, 0.3271, 0.6966], ["Hf", 0.2095, 0.1804, 0.9271], ["O", 0.7861, 0.183, 0.8527], ["O", 0.2007, 0.0916, 0.7297], ["Ti", 0.4762, 0.3641, 0.8873], ["Ti", 0.5685, 0.1909, 0.7637], ["O", 0.6746, 0.9733, 0.7181], ["O", 0.317, 0.6586, 0.6696], ["N", 0.3396, 0.3915, 0.9078], ["O", 0.0215, 0.9979, 0.6707], ["O", 0.033, 0.9292, 0.8518], ["O", 0.2826, 0.3399, 0.7182], ["O", 0.7058, 0.4009, 0.7658], ["O", 0.3297, 0.8909, 0.713], ["O", 0.5448, 0.69, 0.9029], ["O", 0.8132, 0.1617, 0.9577], ["Ti", 0.0051, 0.8473, 0.9344], ["Ti", 0.8224, 0.9979, 0.6971], ["O", 0.794, 0.3147, 0.9076], ["O", 0.4472, 0.1509, 0.7942], ["O", 0.1672, 0.3309, 0.6701], ["O", 0.1607, 0.754, 0.8373], ["Ti", 0.8693, 0.3888, 0.7668], ["Hf", 0.1025, 0.5524, 0.82], ["O", 0.4636, 0.0422, 0.8406], ["O", 0.3206, 0.1514, 0.6724], ["O", 0.0456, 0.1419, 0.9039]]}, "definitions": "The barrier for holes is the channel's valence edge less the insulator's, and that for electrons is the insulator's conduction edge less the channel's. By our own rule, the glass's valence edge passes over one filled level for every 20 anions, which in oxides usually puts it 0.2 to 0.7 eV under the highest, and with nitrogen can put it further. Its conduction edge passes over up to as many empty levels that are spread over fewer than ten atoms.", "run_times": ["r²SCAN and HSE06 on the channel's crystal (4 atoms): 11 s on 16 vCPUs (Intel Xeon).", "melt, quench and vibrations of the glass with PET-MAD, 6 runs (99 atoms): 1,106 to 1,254 s each on 4 vCPUs (Intel Xeon).", "r²SCAN relaxation of the glass in the DFT code, 6 runs (99 atoms): 275 to 883 s each on 16 vCPUs (AMD EPYC, Intel Xeon).", "levels of the glass in the DFT code, once with HSE06 and twice with dielectric-dependent PBE0, 6 runs (99 atoms): 352 to 771 s each on 16 vCPUs (AMD EPYC).", "melt and quench of the insulator on the channel with PET-MAD, 10 runs (287 atoms): 1,051 to 2,146 s each on 16 vCPUs (AMD EPYC, Intel Xeon).", "r²SCAN relaxation of the stack in the DFT code, 10 runs (377 atoms): 441 to 1,042 s each on 16 vCPUs (AMD EPYC, Intel Xeon)."]}